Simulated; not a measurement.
{"formula": "Ge", "crystal": "Ge", "space_group": "Fd-3m", "property": "how much a point defect lowers the lattice thermal conductivity", "of": {"defect": "Ca on Ge's site", "site": "8a (0.125, 0.125, 0.125)", "charge": 0, "unpaired_electrons": 0, "masses_amu": {"Ca": 40.1, "Ge": 72.6}, "1e20_per_cm3_as_percent_of_the_atoms": 0.23}, "method": {"programs": "VASP 6.6.1, with our own scripts for the relaxations and force constants", "steps": ["The defect's spin and starting structure were taken from a separate search of ours in VASP, among several structures. By that search's energies in r²SCAN, set against HSE06's band edges, this is its stable charge for Fermi levels from 0 to 0.23 eV above the valence-band top, in a gap of 0.76 eV.", "The aim was to relax it in r²SCAN in supercells of 64 and 216 sites, and in HSE06 and PBEsol in 64, and to take its force constants from moving the nearby atoms by ±0.02 Å, for its scattering of phonons. The runs have a cutoff of 420 eV and one k-point, away from Γ, but for r²SCAN's relaxation in the small supercell, which has 4 symmetric ones."], "sites_in_the_supercells": {"small": 64, "large": 216}}, "no_result": "Relaxed in r²SCAN, in the small supercell with 4 symmetric k-points, its highest filled level lies only 0.05 eV below the lowest empty one of that spin. Its vibrations would then mix those levels, which force constants don't describe.", "structure": {"host": {"cell_in_Å": {"r²SCAN": {"a": 5.68}, "HSE06": {"a": 5.675}, "PBEsol": {"a": 5.701}}, "sites_in_r²SCAN": [["Ge", "8a", 0.125, 0.125, 0.125]], "origin_choice": 2, "starting_structure": "a measured one from the Crystallography Open Database"}}, "run_times": ["r²SCAN relaxation in VASP (64 atoms): 726 s on 32 vCPUs (AMD EPYC)."]}